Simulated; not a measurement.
{"formula": "C15H12N2O3", "space_group": "P2_1", "property": "Bader charges", "method": {"name": "r²SCAN+rVV10, with Bader's analysis of the density", "program": "our DFT code", "known_error": "In our tests on over 100 crystals, our DFT code's and VASP's mean charges of an element differed by 0.01 e in the median, and by about 0.3 e at most, in perchlorates, where our DFT code's match a calculation with all the electrons."}, "notes": ["Sites are numbered by element in the order of the structure's list, and are given only where an element's atoms differ by 0.05 e or more.", "A Bader charge is not an oxidation state: in a salt it's usually smaller, and in an alloy it also counts how the atoms share the space.", "Our own script averages the atoms' charges, and gives any maximum of the density on a bond between two like atoms of a non-metal or metalloid to those atoms.", "The remaining notes are on the crystal's structure and ground state.", "In a crystal of molecules, the gap in r²SCAN+rVV10 was typically 35 to 45% narrower than by G₀W₀ in our tests."], "structure": {"cell": {"a": 8.292, "b": 9.385, "c": 9.153, "beta": 116.83}, "sites": [["C", "2a", 0.0091, 0, 0.363], ["C", "2a", 0.0513, 0.5602, 0.803], ["C", "2a", 0.1018, 0.7535, 0.2886], ["C", "2a", 0.1507, 0.448, 0.6211], ["C", "2a", 0.1483, 0.882, 0.3931], ["C", "2a", 0.2234, 0.9508, 0.8108], ["C", "2a", 0.2178, 0.3606, 0.2291], ["C", "2a", 0.2509, 0.9432, 0.972], ["C", "2a", 0.283, 0.0637, 0.5898], ["C", "2a", 0.3015, 0.9241, 0.5199], ["C", "2a", 0.3113, 0.0546, 0.764], ["C", "2a", 0.367, 0.0389, 0.0879], ["C", "2a", 0.428, 0.1498, 0.8805], ["C", "2a", 0.4557, 0.1419, 0.0417], ["C", "2a", 0.4731, 0.8441, 0.5912], ["H", "2a", 0.0133, 0.6841, 0.3167], ["H", "2a", 0.0273, 0.7815, 0.159], ["H", "2a", 0.124, 0.446, 0.166], ["H", "2a", 0.1331, 0.8754, 0.721], ["H", "2a", 0.1839, 0.8609, 1.0075], ["H", "2a", 0.1864, 0.3106, 0.3205], ["H", "2a", 0.2226, 0.6937, 0.3092], ["H", "2a", 0.2174, 0.2806, 0.1425], ["H", "2a", 0.3709, 0.1449, 0.5786], ["H", "2a", 0.3902, 0.0333, 0.2141], ["H", "2a", 0.4527, 0.7164, 0.8685], ["H", "2a", 0.4975, 0.2298, 0.8445], ["O", "2a", 0.0961, 0.1065, 0.481], ["O", "2a", 0.3925, 0.4274, 0.3078], ["O", "2a", 0.4898, 0.7197, 0.5645], ["N", "2a", 0.0902, 0.6077, 0.9307], ["N", "2a", 0.2718, 0.41, 0.6016]], "relaxed_in": "r²SCAN+rVV10", "starting_structure": "a measured one from the Crystallography Open Database"}, "values": {"mean_charges_e": {"C": 0.33, "H": 0.07, "O": -1.13, "N": -1.21}, "charges_of_unlike_sites_e": {"C1": 0.76, "C2": 0.98, "C3": -0.02, "C4": 0.98, "C5": -0.04, "C6": -0.06, "C7": 0.41, "C8": -0.04, "C9": 0.43, "C10": 0.01, "C11": -0.02, "C12": -0.04, "C13": -0.03, "C14": -0.04, "C15": 1.68, "H1": 0.08, "H2": 0.05, "H3": 0.07, "H4": 0.04, "H5": 0.06, "H6": 0.07, "H7": 0.1, "H8": 0.06, "H9": 0.13, "H10": 0.08, "H11": 0.05, "H12": 0.07, "O1": -1.03, "O2": -1.14, "O3": -1.22}, "mean_basin_volumes_Å3": {"C": 9.7, "H": 6.3, "O": 15.3, "N": 21.9}}, "ground_state": {"method": "r²SCAN+rVV10", "program": "our DFT code", "energy_above_hull_meV_per_atom": 315, "magnetic_order": "none"}, "notes_on_the_results": {"notes": ["The basins leave out 2% of the cell, where the density is under 0.001 electrons per bohr³.", "The remaining notes are on the crystal's structure and ground state.", "Its volume ends 7% smaller than in the measured structure from which it began. The calculation leaves out thermal and zero-point expansion."]}, "run_times": {"this_property": ["Our DFT code, r²SCAN+rVV10 single point with Bader charges (64 atoms, 72 k-points): 40 s on 16 vCPUs (AMD EPYC)."]}}